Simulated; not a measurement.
{"material": "amorphous SiO₂/largely crystalline HfO₂ with an oxide layer of 50% Yb and 50% Zr, at 3.6×10¹⁴ cations/cm²", "family": "thinner and thicker dipole layers between amorphous silica and largely crystalline hafnia", "design": {"dopant": "Zr", "codopant": "Yb", "share": 50, "cations": 4}, "added_cations_1e14_per_cm2": {"Yb": 1.81, "Zr": 1.81}, "method": "Learned potentials made this structure. NEP89 quenched the two films, and PET-MAD relaxed them, and then, with every mass set to 25 u, melted the middle of the stack at 5000 K, held it at 3200 K for 4.5 ps, cooled it to 1400 K in 9 ps and then to 100 K, and relaxed it. r²SCAN in VASP at 420 eV (PAW, Γ point, dipole correction) then relaxed it for up to 12 steps, towards 0.12 eV/Å. Atoms tagged 0 stayed where the potentials put them, and those tagged 2 moved as one body. A threshold shift is the vacuum step of a blank, which is the same stack with a layer of HfO₂, less this stack's. The learned potential is poor for open 4f shells, so it melted Lu in place of Yb, and only the DFT relaxation tells the two apart. There Yb is trivalent, with its 4f electrons held in the core, so their levels are left out of the gap. Our DFT code has no PAW file of Eu, Gd or Yb with 4f in the core, so VASP calculated these cells. The undoped ones are our DFT code's. The blank's layer has as many cations as this one. What HSE06 adds to the blank is taken from a blank with eight. No cell was tested for whether bonds still join the silica to the hafnia.", "check_against_measurements": "At this dose the method failed its check. With La, Al and Y, mean shifts from the blank were 0.165 V off, where predicting no shift gives 0.166, though the three came out in the measured order. From the stack with no layer, which wasn't the check's zero, they were 0.05 V off. The measured values were interpolated or scaled from other doses, and the other elements and quantities are unchecked at this one. No measured shift was compared for Yb. No measured shift was compared for Zr.", "limits": "There is no silicon channel, gate metal or fixed charge, and the layer was put at the interface by hand. The potentials have no explicit long-range electrostatics. PET-MAD's energies favour large dipoles more than r²SCAN's do, so it probably exaggerates differences between layers. The slab's free faces can set its gap. The melt's height is fixed by an assumed volume for each oxide, which the added thickness mostly repeats.", "note": "This is one small glass. Its step scatters from glass to glass by 0.6 to 1.2 V, depending on the layer, so only the mean of many is a prediction. A state's shares are of its weight inside VASP's PAW spheres, and another division would give other shares.", "zero_of_the_shifts": "The blank only adds HfO₂ to HfO₂, which should shift nothing, yet its vacuum step lies 0.21 ± 0.05 V from that of the stack with no layer, for an unknown cause. So the zero of these shifts is unsure by about that much, and those from the blank were mostly more negative than the measured ones. This layer's mean shift is negative from the blank and positive from the stack with no layer, so the calculation doesn't show which way it moves a threshold.", "threshold_shift_of_all_cells_V": {"mean": -0.121, "standard_error": 0.069, "cells": 128, "mean_from_the_stack_with_no_layer": 0.092}, "r2SCAN": {"vacuum_step_hafnia_less_silica_eV": -2.069, "slab_gap_eV": 3.861, "highest_filled_state_shares": {"O": 0.89, "Si": 0.0, "Hf": 0.07, "Yb": 0.04, "Zr": 0.0}, "lowest_empty_state_shares": {"O": 0.15, "Si": 0.0, "Hf": 0.85, "Yb": 0.0, "Zr": 0.01}, "threshold_shift_V": 0.402, "largest_force_left_eV_per_angstrom": 0.444, "dopants": {"Yb": {"effective_coordination_number": 4.7, "oxygen_bond_angstrom": 2.133, "share_of_its_oxygens_on_Si": 0.56, "share_of_its_oxygens_on_Hf": 0.56}, "Zr": {"effective_coordination_number": 4.31, "oxygen_bond_angstrom": 2.025, "share_of_its_oxygens_on_Si": 0.6, "share_of_its_oxygens_on_Hf": 0.5}}, "Si_O_Si_bridges": 40, "oxygens_on_one_Si": 16, "O_O_bonds": 0}, "structure_from_the_learned_potentials": {"cell_angstrom": [10.5, 10.5, 28.0], "elements": "O O O Si O O Si O O Si Si Si O O Si Si O Si O Si O Si Si Si O O Si O Si O O O Si Si O O Si O O Si O O Si O O O O O O O O O O Si O Si Si O O Si O O O O O O O O Si O O O O O O O Hf Hf Hf Hf Hf Hf O Hf O Hf O O O O Hf O Hf O O O Hf O O Hf O O O O O O Hf Hf O O O O Hf Hf O O O O O O O O O O Hf O O O O O Hf Hf Hf Hf O Hf O Hf O O O O O Hf O O O Yb O O Zr O Yb O Zr", "tags": "10010000100000111011110111110010001010000100001011110011000110000111010121122221211111121222112222112211111121212121211121222121221122221212122111111111111", "positions_angstrom": [[0.212, 0.616, 12.392], [1.394, 6.51, 7.517], [8.62, 4.161, 5.259], [0.534, 6.669, 11.125], [8.257, 10.079, 8.799], [5.277, 7.773, 5.731], [3.845, 8.242, 6.299], [9.301, 0.424, 6.698], [5.188, 8.226, 10.301], [4.896, 7.31, 9.01], [1.675, 0.043, 8.885], [8.517, 4.153, 8.387], [9.757, 8.275, 7.431], [2.667, 0.768, 7.848], [7.596, 0.771, 9.822], [3.857, 2.612, 11.543], [3.981, 4.198, 11.632], [6.628, 7.547, 6.585], [4.21, 5.955, 9.624], [1.8, 0.687, 11.935], [4.068, 2.21, 9.988], [10.492, 9.447, 16.439], [4.367, 3.67, 6.302], [5.631, 7.51, 11.701], [6.562, 10.428, 10.734], [9.72, 5.877, 11.686], [8.166, 5.506, 11.368], [0.809, 7.92, 12.038], [2.022, 5.938, 6.134], [6.277, 7.185, 8.152], [5.9, 0.262, 14.705], [3.202, 4.806, 6.168], [3.911, 0.792, 6.837], [8.727, 9.536, 7.349], [6.675, 2.11, 9.41], [3.847, 7.892, 7.903], [9.176, 1.172, 12.44], [3.892, 2.138, 5.879], [4.679, 3.568, 7.891], [0.535, 7.675, 8.237], [0.061, 2.708, 6.428], [7.754, 4.672, 12.707], [7.195, 4.681, 5.93], [7.486, 8.92, 6.517], [1.434, 8.998, 8.481], [0.747, 5.16, 5.417], [8.699, 1.368, 10.897], [3.81, 9.864, 6.056], [0.056, 7.061, 9.629], [4.996, 1.841, 12.391], [5.628, 8.636, 12.902], [2.344, 2.213, 11.954], [7.202, 4.192, 7.468], [10.064, 4.243, 6.079], [7.043, 6.736, 11.407], [3.539, 5.638, 11.097], [5.148, 2.332, 8.82], [7.341, 6.294, 5.868], [0.371, 0.977, 8.684], [3.18, 3.578, 15.816], [2.041, 0.103, 10.437], [2.702, 7.331, 5.545], [9.688, 4.899, 7.53], [8.979, 2.593, 8.504], [5.714, 4.137, 5.452], [1.928, 5.78, 11.052], [9.332, 3.686, 16.459], [8.192, 4.794, 9.869], [9.943, 1.676, 7.552], [4.35, 6.607, 12.134], [5.21, 1.019, 7.833], [2.612, 10.282, 12.965], [10.011, 0.751, 22.741], [4.617, 9.354, 16.754], [1.243, 5.706, 17.834], [1.262, 3.144, 20.725], [3.014, 4.561, 21.206], [1.261, 1.899, 22.312], [8.267, 7.143, 22.316], [9.842, 5.644, 16.934], [6.514, 4.562, 21.205], [8.554, 2.77, 18.064], [2.854, 9.594, 19.105], [8.018, 8.31, 18.566], [10.117, 9.432, 14.869], [4.632, 8.546, 18.484], [6.447, 7.049, 18.179], [8.273, 8.393, 20.733], [3.84, 2.297, 15.127], [1.263, 5.672, 20.925], [10.014, 9.808, 21.219], [1.265, 8.393, 20.732], [1.289, 3.648, 18.549], [9.62, 7.042, 18.459], [10.017, 8.44, 22.695], [3.013, 8.442, 22.689], [8.263, 1.896, 22.311], [3.011, 3.194, 22.681], [4.455, 3.994, 16.915], [6.19, 5.414, 16.854], [10.012, 3.192, 22.686], [4.762, 0.423, 20.922], [0.455, 6.189, 15.428], [1.008, 8.261, 16.904], [6.491, 9.526, 19.114], [4.848, 6.585, 15.952], [5.086, 8.414, 15.104], [2.428, 6.512, 16.05], [4.765, 5.676, 20.918], [3.06, 4.428, 19.191], [6.51, 3.193, 22.677], [6.638, 3.95, 18.451], [3.011, 9.81, 21.215], [5.639, 1.85, 15.913], [3.018, 5.999, 22.734], [9.853, 4.384, 18.927], [8.265, 0.42, 20.926], [10.335, 1.928, 18.629], [9.061, 2.4, 13.515], [2.673, 1.942, 18.828], [3.012, 0.753, 22.737], [10.41, 9.537, 19.158], [1.26, 0.421, 20.928], [4.76, 3.149, 20.722], [6.512, 9.81, 21.214], [7.711, 1.498, 16.684], [6.514, 5.999, 22.733], [8.054, 0.133, 13.088], [8.268, 3.144, 20.724], [8.265, 5.672, 20.922], [1.293, 0.501, 18.596], [4.467, 2.941, 18.691], [4.761, 1.899, 22.306], [4.766, 7.146, 22.312], [10.013, 5.998, 22.738], [10.014, 4.559, 21.21], [2.921, 4.918, 14.994], [1.264, 7.144, 22.317], [8.972, 9.352, 17.088], [6.516, 8.441, 22.686], [3.149, 7.209, 18.083], [4.764, 8.398, 20.73], [6.51, 0.753, 22.735], [1.203, 7.615, 18.779], [6.974, 8.39, 15.442], [7.962, 5.745, 15.989], [0.86, 0.268, 16.714], [1.345, 8.848, 13.716], [1.855, 3.284, 16.69], [6.538, 3.636, 15.33], [8.265, 3.976, 14.483], [5.168, 1.42, 17.741], [7.995, 10.148, 15.276], [2.918, 7.959, 14.796], [6.008, 0.163, 12.574]]}, "structure_after_r2SCAN": {"cell_angstrom": [10.5, 10.5, 28.0], "elements": "O O O Si O O Si O O Si Si Si O O Si Si O Si O Si O Si Si Si O O Si O Si O O O Si Si O O Si O O Si O O Si O O O O O O O O O O Si O Si Si O O Si O O O O O O O O Si O O O O O O O Hf Hf Hf Hf Hf Hf O Hf O Hf O O O O Hf O Hf O O O Hf O O Hf O O O O O O Hf Hf O O O O Hf Hf O O O O O O O O O O Hf O O O O O Hf Hf Hf Hf O Hf O Hf O O O O O Hf O O O Yb O O Zr O Yb O Zr", "tags": "10010000100000111011110111110010001010000100001011110011000110000111010121122221211111121222112222112211111121212121211121222121221122221212122111111111111", "positions_angstrom": [[0.313, 0.5, 12.381], [1.394, 6.51, 7.517], [8.62, 4.161, 5.259], [0.578, 6.608, 11.111], [8.257, 10.079, 8.799], [5.277, 7.773, 5.731], [3.845, 8.242, 6.299], [9.301, 0.424, 6.698], [5.199, 8.21, 10.309], [4.896, 7.31, 9.01], [1.675, 0.043, 8.885], [8.517, 4.153, 8.387], [9.757, 8.275, 7.431], [2.667, 0.768, 7.848], [7.609, 0.753, 9.832], [3.934, 2.553, 11.564], [4.04, 4.144, 11.613], [6.628, 7.547, 6.585], [4.233, 5.939, 9.614], [1.9, 0.6, 11.944], [4.082, 2.175, 9.995], [10.618, 8.963, 16.381], [4.367, 3.67, 6.302], [5.643, 7.443, 11.675], [6.61, 10.393, 10.772], [9.746, 5.856, 11.686], [8.199, 5.459, 11.368], [0.936, 7.833, 12.039], [2.022, 5.938, 6.134], [6.277, 7.185, 8.152], [6.134, 0.027, 14.704], [3.202, 4.806, 6.168], [3.911, 0.792, 6.837], [8.727, 9.536, 7.349], [6.677, 2.09, 9.424], [3.847, 7.892, 7.903], [9.272, 1.041, 12.401], [3.892, 2.138, 5.879], [4.679, 3.568, 7.891], [0.535, 7.675, 8.237], [0.061, 2.708, 6.428], [7.83, 4.578, 12.694], [7.195, 4.681, 5.93], [7.486, 8.92, 6.517], [1.434, 8.998, 8.481], [0.747, 5.16, 5.417], [8.763, 1.309, 10.881], [3.81, 9.864, 6.056], [0.081, 7.052, 9.637], [5.11, 1.798, 12.382], [5.651, 8.53, 12.897], [2.443, 2.125, 12.038], [7.202, 4.192, 7.468], [10.064, 4.243, 6.079], [7.048, 6.657, 11.412], [3.558, 5.567, 11.071], [5.148, 2.332, 8.82], [7.341, 6.294, 5.868], [0.371, 0.977, 8.684], [3.391, 3.125, 15.732], [2.102, 0.09, 10.42], [2.702, 7.331, 5.545], [9.688, 4.899, 7.53], [8.979, 2.593, 8.504], [5.714, 4.137, 5.452], [1.943, 5.675, 11.019], [9.478, 3.306, 16.475], [8.205, 4.774, 9.871], [9.943, 1.676, 7.552], [4.349, 6.554, 12.116], [5.21, 1.019, 7.833], [2.763, 10.16, 12.914], [10.211, 0.228, 22.647], [4.876, 8.863, 16.675], [1.442, 5.245, 17.764], [1.462, 2.621, 20.631], [3.214, 4.038, 21.112], [1.461, 1.375, 22.219], [8.467, 6.62, 22.222], [10.022, 5.201, 16.954], [6.714, 4.039, 21.112], [8.754, 2.327, 18.044], [3.028, 9.078, 19.023], [8.199, 7.818, 18.506], [10.262, 9.039, 14.809], [4.836, 8.057, 18.386], [6.586, 6.615, 18.126], [8.473, 7.869, 20.64], [4.088, 1.86, 15.064], [1.463, 5.148, 20.832], [10.214, 9.284, 21.125], [1.465, 7.87, 20.639], [1.495, 3.17, 18.462], [9.818, 6.592, 18.479], [10.217, 7.916, 22.602], [3.213, 7.918, 22.595], [8.463, 1.373, 22.217], [3.211, 2.671, 22.587], [4.681, 3.522, 16.845], [6.368, 4.979, 16.806], [10.212, 2.669, 22.592], [4.962, -0.1, 20.828], [0.577, 5.605, 15.361], [1.076, 7.712, 16.803], [6.694, 9.038, 19.05], [5.097, 6.112, 15.818], [5.247, 7.935, 15.008], [2.513, 6.045, 15.934], [4.965, 5.152, 20.824], [3.251, 3.94, 19.11], [6.71, 2.67, 22.583], [6.814, 3.526, 18.462], [3.211, 9.286, 21.121], [5.903, 1.566, 15.908], [3.218, 5.476, 22.64], [10.078, 3.914, 18.908], [8.465, -0.104, 20.833], [10.553, 1.462, 18.519], [9.208, 2.298, 13.451], [2.878, 1.457, 18.737], [3.212, 0.23, 22.643], [10.618, 9.063, 19.076], [1.46, -0.102, 20.834], [4.96, 2.626, 20.629], [6.712, 9.287, 21.121], [7.922, 1.108, 16.677], [6.714, 5.476, 22.64], [8.166, 0.009, 13.061], [8.468, 2.621, 20.631], [8.465, 5.149, 20.828], [1.491, 0.039, 18.534], [4.658, 2.466, 18.623], [4.961, 1.376, 22.213], [4.966, 6.622, 22.219], [10.213, 5.474, 22.645], [10.214, 4.036, 21.117], [3.123, 4.473, 14.925], [1.464, 6.621, 22.223], [9.096, 8.878, 17.018], [6.716, 7.918, 22.592], [3.328, 6.769, 17.914], [4.964, 7.874, 20.636], [6.71, 0.229, 22.641], [1.417, 7.158, 18.69], [7.144, 8.0, 15.181], [8.169, 5.446, 16.053], [1.088, -0.281, 16.665], [1.593, 8.695, 13.706], [2.075, 2.823, 16.622], [6.795, 3.359, 15.307], [8.48, 3.862, 14.413], [5.394, 0.978, 17.684], [8.153, 9.77, 15.179], [3.054, 7.549, 14.763], [6.042, 0.074, 12.609]]}, "run_times": ["melt and quench of 2 cells with the learned potential PET-MAD, 64 runs (155 atoms): 2,494 to 3,785 s each on 4 vCPUs (AMD EPYC, Intel Xeon).", "r²SCAN relaxation in VASP, 128 runs (155 atoms): 905 to 5,719 s each on 16 vCPUs (AMD EPYC, Intel Xeon).", "HSE06 single point in VASP, 4 runs (155 atoms): 1,157 to 1,692 s each on 16 vCPUs (AMD EPYC, Intel Xeon)."]}